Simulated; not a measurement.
{"material": "amorphous Sr₀.₉Hf₀.₁O₁.₁ on Ge", "family": "amorphous insulators on silicon, germanium and other cubic channels", "design": {"channel": "Ge", "host": "Sr", "guest": "Hf", "share": 0.1, "nitrogen": 0}, "what": "one cell of amorphous Sr₀.₉Hf₀.₁O₁.₁", "formula": "Hf5Sr43O53", "method": "Quenched from the melt with the learned potential PET-MAD, which also gave the vibrations, and relaxed with its cell in r²SCAN (our DFT code). The gap with vibrations is from one snapshot, so its difference from the gap at rest is noisy. A gap is at Γ. It passes over one filled level for every 20 anions, and up to as many empty ones that are spread over fewer than ten atoms. The optical permittivity is from r²SCAN in VASP.", "check_against_measurements": {"summary": "This method failed its check, against internal photoemission from one group on 12 channels and photoemission from seven groups on silicon. Between channels, a change in the insulator's conduction edge over the channel's valence edge was 0.68 eV off (root mean square), where 0.5 was allowed and predicting no change gives 0.70. A change of insulator was 0.69 eV off for electrons, against 0.64, and 0.87 for holes, against 0.92. Without silica, both were about twice as far off as predicting no change. Against internal photoemission, the conduction edges of insulators other than silica lay 0.5 eV too low on silicon, on average, and 0.5 eV too high on germanium. Barriers for holes were 0.7 eV too high on average, and Al₂O₃'s and HfO₂'s on silicon 0.9 to 2.3 eV too high. Nine of the alloy channels weren't compared, SiGe among them. The channel's gap, which the barrier for electrons subtracts, is unchecked, as are the density, the permittivity and the bonds.", "properties": {}}, "caveats": ["By our own rule, a cell is partly crystallised if its cations' strongest Bragg peak is over half a perfect crystal's. Glassy ones have 0.15 to 0.4 of it, and some lie between.", "The hybrid's gaps of these glasses can miss those of real films by about 2 eV either way. Silica's is 9.9 eV against a measured 8.9 (Afanas'ev and Stesmans, 2000)."], "quench_ps": 13.8, "partly_crystallised": false, "gap_ev": {"r2scan": 2.449, "hse06": 3.359, "dielectric_dependent_pbe0": 4.588, "dielectric_dependent_pbe0_with_vibrations": 4.374}, "cations": {"Hf": {"anions_around": 4.8, "median_bond_angstrom": 2.003}, "Sr": {"anions_around": 5.233, "median_bond_angstrom": 2.516}}, "largest_force_left_ev_angstrom": 0.041, "structure_from_learned_potential": {"lattice_angstrom": [[12.708, 0.0, 0.0], [0.0, 12.708, 0.0], [0.0, 0.0, 12.708]], "sites_fractional": [["Hf", 0.2859, 0.4745, 0.9471], ["Sr", 0.3816, 0.5272, 0.718], ["O", 0.4726, 0.3196, 0.1445], ["Sr", 0.4226, 0.8315, 0.167], ["Sr", 0.5968, 0.7769, 0.3771], ["O", 0.2485, 0.3558, 0.0413], ["O", 0.9363, 0.0081, 0.1563], ["Sr", 0.0079, 0.8868, 0.7736], ["O", 0.9042, 0.7971, 0.938], ["O", 0.1492, 0.3167, 0.4757], ["Hf", 0.0312, 0.3218, 0.377], ["O", 0.7026, 0.3361, 0.9276], ["O", 0.4644, 0.124, 0.9319], ["Sr", 0.9356, 0.765, 0.5408], ["Sr", 0.0532, 0.9327, 0.0153], ["Sr", 0.0958, 0.1373, 0.1964], ["Sr", 0.8231, 0.055, 0.3074], ["Sr", 0.8739, 0.3671, 0.8331], ["O", 0.5217, 0.5993, 0.442], ["O", 0.0198, 0.3924, 0.7014], ["Sr", 0.5366, 0.8405, 0.7379], ["O", 0.6102, 0.8679, 0.182], ["O", 0.6968, 0.0832, 0.9384], ["O", 0.1199, 0.9186, 0.6129], ["O", 0.1287, 0.986, 0.3104], ["Sr", 0.2488, 0.7455, 0.9699], ["O", 0.2877, 0.0703, 0.5128], ["O", 0.2647, 0.1969, 0.2684], ["Hf", 0.5624, 0.0207, 0.2768], ["O", 0.4403, 0.4882, 0.9309], ["Sr", 0.814, 0.5427, 0.3223], ["Sr", 0.6153, 0.4775, 0.8423], ["O", 0.0539, 0.6419, 0.6332], ["Sr", 0.5617, 0.9693, 0.0104], ["Sr", 0.5781, 0.2969, 0.2997], ["O", 0.0821, 0.3507, 0.2355], ["O", 0.1721, 0.8679, 0.8537], ["Sr", 0.3489, 0.1822, 0.0819], ["O", 0.7637, 0.5153, 0.7255], ["Sr", 0.5951, 0.1578, 0.805], ["Sr", 0.789, 0.6842, 0.8265], ["O", 0.6517, 0.8216, 0.9034], ["O", 0.9143, 0.9237, 0.4302], ["O", 0.2334, 0.4119, 0.8169], ["Sr", 0.493, 0.9836, 0.5223], ["Sr", 0.093, 0.1712, 0.8866], ["O", 0.1234, 0.7799, 0.1285], ["O", 0.4442, 0.0268, 0.1647], ["O", 0.9378, 0.5166, 0.933], ["Sr", 0.6052, 0.2266, 0.0479], ["Sr", 0.2888, 0.375, 0.2331], ["Sr", 0.7445, 0.9331, 0.5607], ["Sr", 0.6423, 0.6305, 0.5879], ["Sr", 0.1886, 0.3083, 0.6663], ["Sr", 0.7853, 0.474, 0.0619], ["O", 0.5972, 0.8166, 0.5611], ["Sr", 0.7781, 0.9476, 0.8375], ["O", 0.3057, 0.6152, 0.5668], ["O", 0.3887, 0.6482, 0.1159], ["Sr", 0.7384, 0.7641, 0.0752], ["O", 0.2681, 0.6253, 0.8308], ["O", 0.9627, 0.1828, 0.3674], ["O", 0.4923, 0.1238, 0.3785], ["O", 0.8044, 0.643, 0.4817], ["O", 0.6884, 0.4349, 0.2199], ["O", 0.8593, 0.6376, 0.1655], ["O", 0.6662, 0.9719, 0.3911], ["Sr", 0.1483, 0.5248, 0.5079], ["Sr", 0.0069, 0.8635, 0.2621], ["Sr", 0.8988, 0.5046, 0.5962], ["Sr", 0.5223, 0.5004, 0.1264], ["O", 0.4557, 0.8983, 0.3493], ["O", 0.9559, 0.0373, 0.8799], ["O", 0.4308, 0.3935, 0.3648], ["Sr", 0.0553, 0.0411, 0.4657], ["O", 0.3621, 0.9217, 0.6882], ["O", 0.2641, 0.5398, 0.3545], ["O", 0.1827, 0.0811, 0.023], ["O", 0.2117, 0.1261, 0.7395], ["O", 0.3492, 0.4065, 0.5688], ["Sr", 0.8553, 0.1265, 0.0225], ["Hf", 0.243, 0.0084, 0.6446], ["Hf", 0.389, 0.5189, 0.4535], ["Sr", 0.224, 0.6334, 0.1969], ["O", 0.409, 0.8538, 0.9707], ["O", 0.9529, 0.4473, 0.4205], ["O", 0.6602, 0.5944, 0.9949], ["O", 0.5383, 0.6397, 0.752], ["O", 0.6312, 0.0136, 0.6942], ["O", 0.1694, 0.562, 0.0234], ["Sr", 0.992, 0.666, 0.0384], ["Sr", 0.5002, 0.6855, 0.9367], ["O", 0.8412, 0.826, 0.6916], ["Sr", 0.3101, 0.0236, 0.3203], ["Sr", 0.229, 0.748, 0.6798], ["Sr", 0.3409, 0.2478, 0.4481], ["Sr", 0.3143, 0.9996, 0.8935], ["Sr", 0.0839, 0.542, 0.7999], ["Sr", 0.0591, 0.403, 0.0583], ["O", 0.6652, 0.1252, 0.2083], ["O", 0.9637, 0.2708, 0.9783]]}, "structure_after_r2scan": {"lattice_angstrom": [[12.63, -0.374, 0.128], [-0.374, 12.712, -0.004], [0.128, -0.004, 12.777]], "sites_fractional": [["Hf", 0.2813, 0.469, 0.9472], ["Sr", 0.3825, 0.5312, 0.718], ["O", 0.4775, 0.3228, 0.1408], ["Sr", 0.4191, 0.837, 0.1633], ["Sr", 0.5827, 0.7805, 0.3741], ["O", 0.2453, 0.349, 0.042], ["O", 0.9311, 0.9897, 0.1541], ["Sr", 0.006, 0.8787, 0.7818], ["O", 0.9069, 0.7868, 0.9369], ["O", 0.1467, 0.3161, 0.4732], ["Hf", 0.0268, 0.3172, 0.3795], ["O", 0.702, 0.3516, 0.9359], ["O", 0.4687, 0.125, 0.9281], ["Sr", 0.942, 0.7678, 0.5476], ["Sr", 0.0587, 0.9279, 0.017], ["Sr", 0.0975, 0.1327, 0.1979], ["Sr", 0.8239, 0.0465, 0.3051], ["Sr", 0.8727, 0.358, 0.8438], ["O", 0.5221, 0.6014, 0.4455], ["O", 0.0149, 0.3904, 0.6982], ["Sr", 0.5343, 0.8451, 0.7359], ["O", 0.6097, 0.8782, 0.1798], ["O", 0.7028, 0.0959, 0.9288], ["O", 0.1146, 0.9105, 0.6122], ["O", 0.1233, 0.9818, 0.3063], ["Sr", 0.2516, 0.7409, 0.9676], ["O", 0.2814, 0.0663, 0.5082], ["O", 0.2666, 0.1944, 0.2668], ["Hf", 0.5639, 0.0252, 0.2727], ["O", 0.4357, 0.4946, 0.9313], ["Sr", 0.8183, 0.5493, 0.326], ["Sr", 0.6127, 0.4806, 0.8476], ["O", 0.0534, 0.6407, 0.6364], ["Sr", 0.5653, 0.975, 0.0067], ["Sr", 0.5757, 0.3032, 0.2973], ["O", 0.0819, 0.3403, 0.2384], ["O", 0.1717, 0.8606, 0.8568], ["Sr", 0.3525, 0.1824, 0.0802], ["O", 0.7613, 0.5172, 0.7304], ["Sr", 0.598, 0.162, 0.7991], ["Sr", 0.7746, 0.6935, 0.825], ["O", 0.6554, 0.8338, 0.9041], ["O", 0.9091, 0.9159, 0.4278], ["O", 0.2257, 0.4037, 0.8191], ["Sr", 0.4932, 0.987, 0.5169], ["Sr", 0.1019, 0.1734, 0.8902], ["O", 0.1318, 0.7765, 0.1287], ["O", 0.4475, 0.0321, 0.1618], ["O", 0.9443, 0.5028, 0.9469], ["Sr", 0.6107, 0.229, 0.048], ["Sr", 0.2869, 0.3737, 0.2325], ["Sr", 0.7461, 0.9335, 0.554], ["Sr", 0.6449, 0.6368, 0.5876], ["Sr", 0.1832, 0.3072, 0.6628], ["Sr", 0.7817, 0.4865, 0.0626], ["O", 0.5928, 0.8184, 0.558], ["Sr", 0.7779, 0.9623, 0.8235], ["O", 0.304, 0.6101, 0.5685], ["O", 0.3948, 0.6522, 0.1207], ["Sr", 0.7495, 0.7797, 0.0754], ["O", 0.2648, 0.6226, 0.8264], ["O", 0.96, 0.1738, 0.3721], ["O", 0.4933, 0.1264, 0.3754], ["O", 0.8129, 0.6371, 0.4901], ["O", 0.688, 0.448, 0.2226], ["O", 0.8683, 0.6618, 0.1758], ["O", 0.66, 0.9771, 0.3911], ["Sr", 0.1408, 0.5236, 0.5085], ["Sr", 0.9972, 0.8488, 0.2604], ["Sr", 0.8932, 0.5004, 0.5998], ["Sr", 0.5229, 0.5064, 0.1307], ["O", 0.4485, 0.8992, 0.3458], ["O", 0.9612, 0.0313, 0.8836], ["O", 0.4282, 0.3963, 0.3608], ["Sr", 0.0555, 0.0358, 0.4629], ["O", 0.3606, 0.9275, 0.6846], ["O", 0.2629, 0.5373, 0.3572], ["O", 0.1862, 0.0789, 0.022], ["O", 0.2085, 0.1235, 0.7338], ["O", 0.3545, 0.403, 0.5708], ["Sr", 0.8583, 0.1126, 0.0279], ["Hf", 0.2392, 0.0057, 0.6419], ["Hf", 0.387, 0.5167, 0.4548], ["Sr", 0.2259, 0.6309, 0.2001], ["O", 0.4117, 0.8563, 0.9634], ["O", 0.9524, 0.4434, 0.4204], ["O", 0.6641, 0.6055, 0.9964], ["O", 0.5477, 0.6465, 0.757], ["O", 0.6374, 0.0176, 0.692], ["O", 0.1737, 0.5562, 0.0277], ["Sr", 0.9964, 0.664, 0.0374], ["Sr", 0.5055, 0.691, 0.9417], ["O", 0.8361, 0.8303, 0.6899], ["Sr", 0.3082, 0.0216, 0.3168], ["Sr", 0.227, 0.7442, 0.6791], ["Sr", 0.3385, 0.2459, 0.4456], ["Sr", 0.3165, 0.9983, 0.8883], ["Sr", 0.0814, 0.5359, 0.8011], ["Sr", 0.0554, 0.3957, 0.0644], ["O", 0.6738, 0.1281, 0.2035], ["O", 0.9647, 0.2605, 0.9785]]}, "run_times": ["r²SCAN and HSE06 on the channel's crystal in our DFT code (8 atoms): 44 s on 16 vCPUs (Intel Xeon).", "melt, quench and vibrations of the glass with PET-MAD, 6 runs (101 atoms): 1,676 to 2,300 s each on 4 vCPUs (AMD EPYC).", "r²SCAN relaxation of the glass in our DFT code, 6 runs (101 atoms): 177 to 841 s each on 16 vCPUs (AMD EPYC, Intel Xeon).", "levels of the glass in our DFT code, once with HSE06 and twice with dielectric-dependent PBE0, 6 runs (101 atoms): 343 to 784 s each on 16 vCPUs (AMD EPYC).", "melt and quench of the insulator on the channel with PET-MAD, 10 runs (228 atoms): 1,097 to 1,557 s each on 16 vCPUs (AMD EPYC).", "r²SCAN relaxation of the stack in our DFT code, 10 runs (228 atoms): 439 to 788 s each on 16 vCPUs (AMD EPYC, Intel Xeon)."]}